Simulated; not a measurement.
{"formula": "MnCu4Zn", "space_group": "C2/m", "property": "plasma frequency and Fermi velocity", "method": {"name": "r²SCAN", "program": "The DFT code and BoltzTraP2 26.3.1", "known_error": "In our tests on 28 metals, its plasma frequencies missed the measured ones by 13% in the median and were mostly too high, most of all in the magnets Fe and FeSn, at 1.7 and 2.6 times the measured."}, "notes": ["BoltzTraP2 interpolated the bands from 3162 irreducible k-points. The sums over the Fermi surface are at 300 K, without spin–orbit coupling. The plasma frequency is Drude's, unscreened. All electrons are taken to have one mean free path λ, which isn't calculated. Correlations that make electrons heavier are left out.", "These are the figures of the magnetic order that is given, and can change much with that order.", "The remaining notes are on the crystal's structure and ground state.", "r²SCAN can give a metal moments that are too large, or that the real one lacks, and can choose the wrong order."], "structure": {"cell": {"a": 4.427, "b": 7.879, "c": 4.396, "beta": 105.71}, "sites": [["Mn", "2a", 0, 0, 0], ["Cu", "4g", 0, 0.3322, 0], ["Cu", "4h", 0, 0.1704, 0.5], ["Zn", "2d", 0, 0.5, 0.5]], "relaxed_in": "r²SCAN", "starting_structure": "a calculated one from the Alexandria database"}, "values": {"plasma_frequency_eV": 4.95, "rms_fermi_velocity_1e5_m_per_s": 6.56, "resistivity_times_mean_free_path_1e-16_ohm_m2": 14.2, "lowest_plasma_frequency_eV": 4.42, "highest_plasma_frequency_eV": 5.82, "resistivity_times_mean_free_path_along_best_axis_1e-16_ohm_m2": 10.7, "resistivity_times_mean_free_path_along_worst_axis_1e-16_ohm_m2": 17.3}, "ground_state": {"method": "r²SCAN", "program": "dft", "energy_above_hull_meV_per_atom": 33, "magnetic_order": "antiferromagnetic"}, "notes_on_the_results": {"notes": ["The plasma frequency is 5.82 eV at 2° from a, 4.48 at 2° from the normal to the ab plane and 4.42 along b, with a root mean square of 4.95. On their own k-mesh, these sums have 0.27 states per eV and atom at the Fermi level.", "The resistivity times λ is 10.7 × 10⁻¹⁶ Ω m² along a, 16.7 along b and 17.3 normal to the ab plane, with a harmonic mean of 14.2."]}, "run_times": {"this_property": ["r²SCAN single point with band energies, 18 runs (12 atoms, 675 k-points, spin-polarised): from 35 s (bands at 320 k-points) to 69 s (bands at 351 k-points) on 16 vCPUs (AMD EPYC), summing to 15 min.", "BoltzTraP2, band interpolation and Boltzmann transport, 4 runs (12 atoms, 14 bands): from 12 s (160 irreducible k-points) to 76 s (3,162 irreducible k-points) on 4 vCPUs (AMD EPYC), summing to 2.0 min.", "Together these used 4.1 vCPU-hours."]}}